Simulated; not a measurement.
{"formula": "InBO3", "space_group": "R-3c", "property": "doping limits", "method": {"name": "r²SCAN supercells of the charged native defects, at one k-point, corrected for their size, and set against HSE06's band edges", "program": "VASP 6.6.1, with our DFT code for the band edges and the permittivity, and pydefect 0.10.1 for the correction", "known_error": "Where two crystals' limits differed by 0.75 eV or more, the one with the lower value had reached the higher measured carrier density in 26 of 26 p-type pairs, mostly against three oxides, and 36 of 47 n-type ones, and in wide gaps the limits can be too hopeful by 0.7 eV or more."}, "notes": ["The limits are from vacancies of In, B and O; the vacancy of a whole BO₃ ion; interstitial In, B and O; the antisites O on B, O on In, B on O and In on O. Net charges are in brackets, with any spin. With its electrons paired, each is taken at its usual charges, or, if it has none, at growing charges of both signs, up to one that is too great for it, and beyond 4 only as far as its ions' full charges lead. Unpaired electrons are tried where one of those states has a level for them. A listed state needn't be the defect's stable one anywhere in the gap, and at a high charge may include carriers that the host traps beside it. No molecular ion was calculated as an interstitial. The supercell has 80 atoms, and its images lie 9.7 Å apart. There, at one mean-value k-point, away from Γ, VASP relaxed 81 defect structures with PBEsol, and then, with r²SCAN, each defect's best at each charge that it held. A relaxation stops, often at its first step in the second functional, once it is predicted to gain under 4 meV more in the first or 8 meV in the second, and that gain is counted. One that runs out of steps may have up to 50 meV left. The size correction (after Kumagai and Oba) uses a static permittivity of 9.3 to 9.5 by axis.", "A limit is the Fermi level at which the first of these native defects costs nothing, and says nothing of whether a dopant dissolves or is shallow.", "The remaining notes are on the crystal's structure and ground state.", "The gap in r²SCAN is typically 20 to 30% too narrow, by our tests."], "caution": "Some of these results are doubtful; see the notes after them.", "values": {"host_band_gap_eV": 4.7, "p_type_limit_above_valence_band_eV": null, "n_type_limit_below_conduction_band_eV": -0.68, "growth_for_these_limits": "the best for each doping"}, "structure": {"cell": {"a": 4.841, "c": 15.511}, "sites": [["In", "6b", 0, 0, 0], ["B", "6a", 0, 0, 0.25], ["O", "18e", 0.2844, 0, 0.25]], "relaxed_in": "r²SCAN", "starting_structure": "a measured one from the Crystallography Open Database"}, "ground_state": {"method": "r²SCAN", "program": "our DFT code", "energy_above_hull_meV_per_atom": 0, "magnetic_order": "none"}, "notes_on_the_results": {"notes": ["Aligned by the mean electrostatic potential, HSE06's valence-band top lies 0.83 eV below r²SCAN's, and its conduction-band bottom 0.26 eV above r²SCAN's, whose gap is 3.61 eV with the supercell's settings. The chemical potentials are bounded by the crystal's competing phases, calculated in our DFT code with r²SCAN at 0 K, and by O₂ at 1000 K and 1 bar, with free energies from CODATA and the NIST-JANAF tables. Any lower form of its own formula is ignored.", "p-type limit: not settled, since the atoms didn't settle around one form of B on O (5+), which might pin first. The structures that did settle put it at 0.56 eV or more, counted from the valence-band top into the gap. With the Fermi level at that value, the BO₃ vacancy (3+) costs nothing. This is with chemical potentials, counted from the elements at 0 K, of −3.43 eV for In, −4.71 eV for B and −1.10 eV for O, in equilibrium with O₂ gas at 1000 K and 1 bar and solid B₂O₃ from the Materials Project.", "In that growth, with the Fermi level at the valence-band top, the formation energies, in the order in which the donors would pin it, are −1.68 eV for the BO₃ vacancy (3+), −0.84 eV for the O vacancy (2+), −0.94 eV for interstitial B (3+), 0.37 eV for B on O (5+), 0.99 eV for interstitial In (3+), 2.06 eV for B on O (4+, spin 1/2), 1.28 eV for the BO₃ vacancy (2+, spin 1/2), 3.24 eV for In on O (3+), 3.93 eV for B on O (3+), 2.73 eV for interstitial B (2+, spin 1/2), 3.69 eV for interstitial In (2+, spin 1/2), 2.11 eV for the O vacancy (+, spin 1/2), 4.92 eV for B on O (2+, spin 1/2), 5.77 eV for In on O (2+, spin 1/2), 7.09 eV for O on In (2+, spin 3/2), 4.80 eV for O on B (+), 6.48 eV for interstitial In (+), 7.50 eV for O on In (+, spin 2), 7.61 eV for B on O (+) and 8.44 eV for In on O (+). For a lower form of B on O (3+), In on O (5+) and In on O (4+) there is only a rough estimate from PBEsol, by which each would pin the Fermi level later. Around the BO₃ vacancy (3+), its 6 nearest In (at first 3.08 Å away) move about 0.2 Å outwards, counted from where the ion's middle was.", "n-type limit: −0.68 eV, counted from the conduction-band bottom into the gap, and so inside the band. Only with the Fermi level there would the In vacancy (3−) cost nothing. This is in the growth that favours n-type doping most, with chemical potentials, counted from the elements at 0 K, of 0.00 eV for In, −1.28 eV for B and −3.39 eV for O, in equilibrium with elemental In and solid B₂O₃ from the Materials Project.", "In that growth, with the Fermi level at the conduction-band bottom, the formation energies, in the order in which the acceptors would pin it, are 2.03 eV for the In vacancy (3−), 2.24 eV for interstitial O (2−), 6.22 eV for O on B (5−), 6.37 eV for O on In (5−), 3.99 eV for the B vacancy (3−), 5.65 eV for the B vacancy (4−, spin 1/2), 6.91 eV for O on In (4−, spin 1/2), 7.44 eV for O on B (4−, spin 1/2), 6.30 eV for B on O (3−), 4.45 eV for the In vacancy (2−, spin 1/2), 7.24 eV for O on In (3−), 5.15 eV for the B vacancy (2−, spin 1/2), 8.35 eV for O on B (3−), 9.12 eV for In on O (3−), 6.11 eV for B on O (2−, spin 1/2), 4.04 eV for interstitial O (−, spin 1/2), 8.22 eV for In on O (2−, spin 1/2), 9.18 eV for O on In (2−, spin 1/2), 9.37 eV for O on B (2−, spin 1/2), 5.22 eV for B on O (−), 7.11 eV for In on O (−), 10.14 eV for O on B (−) and 11.36 eV for O on In (−). Where a defect costs more at a greater charge, by these energies it never takes that charge with the Fermi level in the gap. Around the In vacancy (3−), its 6 nearest O (at first 2.17 Å away) move about 0.15 Å outwards.", "HSE06 often falls short in a gap this wide. DD-RSH-CAM, a hybrid whose exact exchange follows the crystal's screening in r²SCAN, puts the band edges 6.4 eV apart, by our DFT code and without spin–orbit coupling. In oxides that is often 0.5 eV or more too wide. With its edges in place of HSE06's, the same defects would give an n-type limit of −0.25 eV. In our tests on four oxides and nitrides, published n-type limits lay within about 0.2 eV of DD-RSH-CAM's, and three p-type ones between the two hybrids'.", "O on B (3+), O on B (2+) and O on In (3+) are left out, since each doesn't hold that charge here, and takes electrons from the valence band or from distant atoms. Whether a defect holds a charge was tested only in PBEsol or r²SCAN, so a state that is left out might be held with the Fermi level between r²SCAN's band edge and HSE06's. A hole or an electron in a wide orbital that is made of a band's own states is taken to move with that band's edge from r²SCAN to HSE06. The formation energies above include that change, which is 0.26 eV for the B vacancy (4−, spin 1/2)."]}, "run_times": {"this_property": ["Our DFT code, r²SCAN single point (10 atoms, 108 k-points): 4 s on 4 vCPUs (AMD EPYC 9R45).", "Our DFT code, HSE06 single point (10 atoms, 4×4×4 k-mesh): 5 s on 16 vCPUs (AMD EPYC).", "Our DFT code, r²SCAN single point with band energies (10 atoms, 196 k-points, bands at 4 k-points): 6 s on 4 vCPUs (Intel Xeon 6975P-C).", "Our DFT code, r²SCAN DFPT Γ-point phonons, permittivity and Born charges with their ground state (10 atoms, 108 k-points, further k-points of its own for the field's response): 21 s on 4 vCPUs (Intel Xeon 6975P-C).", "pydefect, finite-size charge corrections, 127 runs: 1 to 5 s each on 4 vCPUs (AMD EPYC), summing to 4.2 min.", "Our DFT code, r²SCAN DFPT permittivity and Born charges with their ground state (10 atoms, 108 k-points, further k-points of its own for the field's response): 11 s on 4 vCPUs (Intel Xeon 6975P-C).", "Our DFT code, RPA@r²SCAN dielectric matrix at one q-point with its ground state (10 atoms, 4 k-points, 942 empty bands, 150 eV screening cutoff): 4 s on 16 vCPUs (AMD EPYC).", "Our DFT code, DD-RSH-CAM single point (10 atoms, 4×4×4 k-mesh): 7 s on 16 vCPUs (AMD EPYC).", "Its runs, timed or not, include those on the perfect crystal, and any on an element, but not those behind its hull of competing phases."]}}